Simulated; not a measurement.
{"material": "amorphous SiO₂/largely crystalline HfO₂ with an oxide layer of 75% Sr and 25% B", "family": "dipole layers between amorphous silica and largely crystalline hafnia", "design": {"dopant": "B", "codopant": "Sr", "share": 75}, "added_cations_1e14_per_cm2": {"B": 1.81, "Sr": 5.44}, "method": "Learned potentials made this structure. NEP89 quenched the two films, and PET-MAD relaxed them, and then, with every mass set to 25 u, melted the middle of the stack at 5000 K, held it at 3200 K for 4.5 ps, cooled it to 1400 K in 9 ps and then to 100 K, and relaxed it. r²SCAN at 500 eV (PAW, Γ point, dipole correction) then relaxed it for up to 12 steps, towards 0.12 eV/Å. Atoms tagged 0 stayed where the potentials put them, and those tagged 2 moved as one body. The undoped stacks' and crystalline oxides' values were calculated beforehand in the DFT code, with the same PAW files. A threshold shift is the vacuum step of a blank, which is the same stack with a layer of HfO₂, less this stack's.", "check_against_measurements": "This method missed its check: for six elements, differences between mean shifts were 0.32 V off, where 0.25 was allowed and predicting no change gives 0.44. That supports a large change's direction, and not its size. The other quantities are unchecked. No measured shift was compared for B. Measured with Sr alone, in other stacks: the most negative of five caps of unknown dose (Kirsch et al., Applied Physics Letters, 2008), whose shifts were 0.25 to 0.6 V in size (Sivasubramani et al., VLSI Symposium 2007).", "limits": "There is no silicon channel, gate metal or fixed charge, and the layer was put at the interface by hand. The potentials have no explicit long-range electrostatics. PET-MAD's energies favour large dipoles more than r²SCAN's do, so it probably exaggerates differences between layers. The slab's free faces can set its gap. The melt's height is fixed by an assumed volume for each oxide, which the added thickness mostly repeats.", "note": "This is one small glass. Its step scatters from glass to glass by 0.6 to 1.2 V, depending on the layer, so only the mean of many is a prediction. A state's shares are as the DFT code divides it among the atoms, and another division would give other shares.", "zero_of_the_shifts": "The blank only adds HfO₂ to HfO₂, which should shift nothing, yet its vacuum step lies 0.26 ± 0.05 V from that of the stack with no layer, for an unknown cause. So the zero of these shifts is unsure by about that much, and those from the blank were mostly more negative than the measured ones.", "threshold_shift_of_all_cells_V": {"mean": -0.932, "standard_error": 0.089, "cells": 127, "mean_from_the_stack_with_no_layer": -0.661}, "r2SCAN": {"vacuum_step_hafnia_less_silica_eV": 1.558, "slab_gap_eV": 2.753, "highest_filled_state_shares": {"Si": 0.0, "O": 0.95, "Hf": 0.05, "Sr": 0.0, "B": 0.0}, "lowest_empty_state_shares": {"Si": 0.31, "O": 0.67, "Hf": 0.0, "Sr": 0.02, "B": 0.0}, "threshold_shift_V": -2.806, "largest_force_left_eV_per_angstrom": 0.109, "dopants": {"B": {"effective_coordination_number": 2.88, "oxygen_bond_angstrom": 1.379, "share_of_its_oxygens_on_Si": 0.33, "share_of_its_oxygens_on_Hf": 0.5}, "Sr": {"effective_coordination_number": 4.63, "oxygen_bond_angstrom": 2.505, "share_of_its_oxygens_on_Si": 0.68, "share_of_its_oxygens_on_Hf": 0.27}}, "Si_O_Si_bridges": 43, "oxygens_on_one_Si": 10, "O_O_bonds": 0}, "structure_from_the_learned_potentials": {"cell_angstrom": [10.5, 10.5, 29.0], "elements": "Si O O O O O O Si O Si O O Si O Si Si O O O O O O O Si O Si Si Si O Si O O Si O Si O O O Si Si O O O O O O Si Si O O O O O O Si Si O O O O O Si Si O O O O Si O Si O Si Hf O O Hf O O Hf Hf Hf O O Hf O O Hf O O O O O O Hf Hf O O Hf O O O O O O O O Hf O O Hf O O Hf Hf O O Hf O O O O O O Hf O Hf O O O Hf O O O Hf Hf Hf Hf O O O O O Hf Hf O Sr O O B Sr O O O Sr B O O Sr Sr O Sr", "tags": "11101010101011101001100101010110001111101001011000011100110100110100000121111222111222112121221211121112111222122122121122212111121221212121222211111111111111111", "positions_angstrom": [[7.422, 2.229, 10.84], [1.745, 0.192, 11.347], [1.839, 6.389, 14.015], [4.388, 4.452, 6.129], [3.395, 8.829, 11.584], [7.135, 4.186, 6.062], [1.72, 2.712, 11.92], [8.097, 5.47, 6.437], [6.576, 2.47, 12.199], [2.338, 1.19, 5.873], [6.404, 1.307, 9.862], [5.652, 2.505, 7.506], [5.591, 6.957, 9.578], [7.063, 6.262, 10.004], [8.922, 6.909, 15.072], [0.326, 8.301, 8.498], [7.974, 8.96, 12.455], [5.387, 7.601, 8.107], [7.51, 8.94, 7.04], [4.042, 1.521, 12.235], [4.212, 6.438, 12.331], [2.685, 3.723, 7.841], [7.8, 0.941, 7.631], [1.044, 3.837, 10.855], [9.202, 10.196, 5.485], [5.011, 2.832, 12.6], [0.176, 9.542, 5.816], [3.775, 5.329, 11.176], [9.549, 5.746, 5.736], [2.697, 1.513, 11.332], [10.047, 7.751, 14.206], [5.148, 8.707, 5.845], [6.307, 1.23, 8.278], [0.181, 9.492, 7.43], [1.876, 9.08, 11.117], [4.897, 3.228, 14.111], [9.58, 8.166, 9.508], [4.29, 6.063, 9.832], [7.397, 4.915, 9.136], [5.132, 10.328, 6.101], [9.064, 5.396, 14.412], [1.743, 5.409, 5.901], [5.978, 4.854, 8.343], [2.229, 5.011, 10.907], [0.517, 6.892, 7.708], [3.212, 1.76, 9.776], [4.669, 7.997, 12.043], [0.481, 6.482, 6.134], [0.49, 7.967, 5.348], [2.345, 2.781, 5.416], [3.814, 0.568, 5.556], [5.647, 8.141, 10.71], [1.588, 8.643, 9.571], [10.234, 4.528, 11.358], [2.765, 4.144, 6.271], [6.256, 7.944, 6.776], [7.682, 3.612, 10.008], [5.439, 8.515, 13.34], [8.501, 5.274, 8.013], [4.599, 3.992, 11.509], [6.557, 0.323, 5.438], [7.849, 10.387, 6.369], [7.015, 8.905, 13.766], [0.962, 8.26, 12.207], [1.267, 0.123, 5.244], [0.992, 2.947, 9.462], [5.297, 0.058, 7.727], [2.272, 2.344, 8.586], [1.971, 1.234, 7.457], [5.749, 4.013, 6.952], [7.004, 6.656, 6.157], [1.166, 7.818, 13.869], [9.964, 2.226, 23.321], [4.607, 7.413, 19.83], [7.099, 3.848, 20.006], [0.669, 5.728, 19.666], [9.478, 2.105, 18.087], [3.566, 3.974, 23.748], [2.123, 7.473, 22.226], [4.714, 5.723, 23.314], [3.056, 3.937, 18.039], [8.16, 4.028, 16.17], [7.481, 7.58, 14.651], [9.962, 5.725, 23.33], [5.964, 5.724, 21.729], [6.006, 0.473, 23.695], [0.465, 2.263, 19.56], [1.81, 3.95, 20.075], [8.814, 7.476, 23.756], [4.322, 9.254, 18.184], [8.817, 0.482, 23.756], [1.831, 0.488, 20.046], [8.815, 3.974, 23.751], [4.712, 9.22, 23.32], [0.465, 9.226, 19.61], [0.713, 9.218, 21.744], [9.834, 0.5, 19.999], [8.182, 3.778, 18.172], [9.522, 3.065, 14.45], [0.757, 3.976, 23.694], [7.122, 7.542, 20.084], [3.179, 7.959, 16.213], [9.85, 4.247, 19.256], [3.241, 9.222, 21.932], [9.87, 7.321, 19.566], [1.86, 9.096, 14.595], [3.179, 7.519, 18.31], [8.493, 2.226, 21.932], [0.757, 0.475, 23.694], [7.379, 7.475, 22.223], [3.158, 10.422, 16.135], [3.565, 7.473, 23.747], [9.964, 9.224, 23.331], [5.732, 5.718, 19.518], [8.492, 9.227, 21.945], [3.238, 5.724, 21.931], [8.38, 0.458, 18.587], [0.72, 2.224, 21.739], [4.572, 3.996, 19.582], [7.083, 0.476, 20.129], [0.712, 5.728, 21.742], [3.244, 2.222, 21.938], [6.006, 3.98, 23.695], [5.612, 2.224, 19.572], [3.566, 0.471, 23.751], [5.683, 9.224, 19.646], [1.791, 2.215, 18.09], [4.299, 2.101, 17.87], [2.904, 4.082, 16.102], [7.38, 0.476, 22.228], [1.888, 7.5, 20.096], [8.491, 5.726, 21.941], [6.005, 7.47, 23.69], [8.305, 7.636, 18.334], [7.377, 3.976, 22.222], [3.078, 0.415, 18.337], [4.712, 2.223, 23.327], [9.532, 9.355, 18.115], [5.966, 2.23, 21.744], [7.046, 9.284, 18.108], [0.756, 7.476, 23.704], [5.966, 9.219, 21.737], [2.128, 3.973, 22.222], [2.129, 0.472, 22.223], [9.149, 6.943, 16.627], [4.176, 5.914, 15.273], [8.649, 1.288, 11.139], [4.538, 0.517, 19.875], [8.869, 4.1, 15.028], [5.21, 1.348, 15.725], [1.873, 5.768, 18.105], [4.443, 5.849, 17.806], [6.95, 2.056, 18.005], [1.28, 4.052, 14.358], [2.76, 9.175, 15.714], [7.305, 5.74, 18.216], [7.006, 10.313, 14.542], [7.872, 9.61, 10.195], [8.908, 0.947, 13.518], [1.795, 9.21, 18.167], [9.44, 6.751, 11.679]]}, "structure_after_r2SCAN": {"cell_angstrom": [10.5, 10.5, 29.0], "elements": "Si O O O O O O Si O Si O O Si O Si Si O O O O O O O Si O Si Si Si O Si O O Si O Si O O O Si Si O O O O O O Si Si O O O O O O Si Si O O O O O Si Si O O O O Si O Si O Si Hf O O Hf O O Hf Hf Hf O O Hf O O Hf O O O O O O Hf Hf O O Hf O O O O O O O O Hf O O Hf O O Hf Hf O O Hf O O O O O O Hf O Hf O O O Hf O O O Hf Hf Hf Hf O O O O O Hf Hf O Sr O O B Sr O O O Sr B O O Sr Sr O Sr", "tags": "11101010101011101001100101010110001111101001011000011100110100110100000121111222111222112121221211121112111222122122121122212111121221212121222211111111111111111", "positions_angstrom": [[7.418, 2.232, 10.89], [1.712, 0.198, 11.279], [1.652, 6.388, 13.648], [4.388, 4.452, 6.129], [3.253, 8.747, 11.599], [7.135, 4.186, 6.062], [1.687, 2.721, 11.844], [8.097, 5.47, 6.437], [6.482, 2.538, 12.155], [2.338, 1.19, 5.873], [6.436, 1.305, 9.854], [5.652, 2.505, 7.506], [5.555, 6.947, 9.573], [7.03, 6.253, 10.004], [8.731, 6.744, 14.913], [0.326, 8.301, 8.498], [7.862, 8.858, 12.393], [5.387, 7.601, 8.107], [7.51, 8.94, 7.04], [4.003, 1.513, 12.227], [4.168, 6.388, 12.246], [2.685, 3.723, 7.841], [7.8, 0.941, 7.631], [0.998, 3.822, 10.776], [9.202, 10.196, 5.485], [4.924, 2.884, 12.53], [0.176, 9.542, 5.816], [3.694, 5.315, 11.075], [9.549, 5.746, 5.736], [2.668, 1.51, 11.313], [9.84, 7.627, 14.05], [5.148, 8.707, 5.845], [6.307, 1.23, 8.278], [0.181, 9.492, 7.43], [1.781, 9.082, 11.059], [4.768, 3.368, 14.005], [9.558, 8.169, 9.468], [4.245, 6.053, 9.748], [7.394, 4.902, 9.144], [5.132, 10.328, 6.101], [8.872, 5.278, 14.143], [1.743, 5.409, 5.901], [5.978, 4.854, 8.343], [2.157, 5.011, 10.76], [0.517, 6.892, 7.708], [3.21, 1.764, 9.763], [4.572, 7.969, 12.008], [0.481, 6.482, 6.134], [0.49, 7.967, 5.348], [2.345, 2.781, 5.416], [3.814, 0.568, 5.556], [5.551, 8.138, 10.682], [1.6, 8.668, 9.494], [10.188, 4.49, 11.303], [2.765, 4.144, 6.271], [6.256, 7.944, 6.776], [7.699, 3.594, 9.997], [5.319, 8.532, 13.289], [8.501, 5.274, 8.013], [4.487, 3.955, 11.364], [6.557, 0.323, 5.438], [7.849, 10.387, 6.369], [6.91, 8.835, 13.712], [0.708, 8.298, 12.006], [1.267, 0.123, 5.244], [0.951, 2.916, 9.396], [5.297, 0.058, 7.727], [2.272, 2.344, 8.586], [1.971, 1.234, 7.457], [5.749, 4.013, 6.952], [7.004, 6.656, 6.157], [0.932, 7.794, 13.643], [9.376, 2.192, 22.873], [4.04, 7.372, 19.42], [6.541, 3.823, 19.538], [0.084, 5.711, 19.213], [8.918, 2.066, 17.618], [2.978, 3.941, 23.3], [1.536, 7.44, 21.778], [4.127, 5.69, 22.866], [2.513, 3.911, 17.688], [7.61, 3.97, 15.711], [7.297, 7.458, 14.54], [9.374, 5.692, 22.882], [5.376, 5.69, 21.281], [5.418, 0.439, 23.248], [-0.103, 2.226, 19.109], [1.229, 3.924, 19.61], [8.227, 7.443, 23.309], [3.754, 9.226, 17.817], [8.23, 0.448, 23.308], [1.247, 0.454, 19.592], [8.228, 3.94, 23.304], [4.125, 9.187, 22.872], [-0.09, 9.194, 19.147], [0.126, 9.185, 21.297], [9.258, 0.455, 19.529], [7.629, 3.754, 17.736], [9.203, 2.928, 14.227], [0.169, 3.943, 23.246], [6.558, 7.485, 19.628], [2.832, 7.955, 15.808], [9.28, 4.217, 18.8], [2.654, 9.188, 21.484], [9.286, 7.316, 19.188], [1.502, 9.162, 14.288], [2.627, 7.488, 17.912], [7.906, 2.193, 21.484], [0.17, 0.442, 23.246], [6.792, 7.442, 21.775], [2.818, 10.449, 15.773], [2.978, 7.44, 23.299], [9.377, 9.191, 22.884], [5.179, 5.687, 19.102], [7.905, 9.194, 21.497], [2.65, 5.69, 21.483], [7.827, 0.41, 18.131], [0.133, 2.191, 21.291], [4.008, 3.963, 19.207], [6.514, 0.449, 19.665], [0.124, 5.695, 21.295], [2.657, 2.189, 21.49], [5.419, 3.947, 23.247], [5.061, 2.19, 19.162], [2.979, 0.438, 23.303], [5.134, 9.19, 19.223], [1.23, 2.181, 17.644], [3.755, 2.09, 17.49], [2.484, 4.044, 15.735], [6.792, 0.443, 21.78], [1.309, 7.48, 19.631], [7.904, 5.693, 21.494], [5.418, 7.436, 23.242], [7.76, 7.578, 17.927], [6.789, 3.943, 21.775], [2.541, 0.403, 17.94], [4.125, 2.19, 22.879], [8.977, 9.306, 17.629], [5.379, 2.196, 21.296], [6.489, 9.224, 17.668], [0.168, 7.442, 23.256], [5.379, 9.186, 21.29], [1.54, 3.94, 21.774], [1.542, 0.439, 21.776], [8.949, 6.677, 16.463], [3.934, 5.776, 15.03], [8.61, 1.268, 11.248], [3.971, 0.497, 19.47], [8.499, 3.971, 14.71], [4.933, 1.336, 15.517], [1.316, 5.743, 17.663], [3.893, 5.797, 17.439], [6.391, 2.019, 17.546], [0.848, 4.124, 14.102], [2.436, 9.201, 15.381], [6.725, 5.715, 17.73], [6.986, 10.225, 14.495], [7.888, 9.643, 10.224], [9.048, 0.658, 13.644], [1.241, 9.188, 17.68], [9.269, 6.674, 11.623]]}, "run_times": ["melt and quench of 2 cells with the learned potential PET-MAD, 64 runs (161 atoms): 2,542 to 6,473 s each on 4 vCPUs (AMD EPYC, Intel Xeon).", "r²SCAN relaxation, 127 runs (161 atoms): 115 to 875 s each on 16 vCPUs (AMD EPYC, Intel Xeon).", "HSE06 single point, 4 runs (161 atoms): 391 to 465 s each on 16 vCPUs (AMD EPYC)."]}